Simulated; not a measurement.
{"formula": "SnS", "space_group": "Cmcm", "property": "pair of antisites", "of": {"defect": "S and Sn on each other's sites", "charge": 0}, "method": {"name": "r²SCAN+rVV10 supercell, relaxed in a fixed cell", "program": "dft", "known_error": "It wasn't checked against measurement; in seven tests a larger cell changed it by up to 0.34 eV, and may change it by more where the two atoms aren't neighbours or leave their sites."}, "notes": ["Only the neutral defect was calculated, though in a crystal with a gap a charged one may cost less.", "The values leave out spin–orbit coupling.", "The remaining notes are on the crystal's structure and ground state.", "A real form can lie above another if it is made at high pressure or temperature. DFT can also misrank two forms, as r²SCAN puts rutile above anatase, and hcp Co above bcc."], "caution": "The crystal's structure or ground state is in some doubt; see the notes after the results.", "structure": {"cell": {"a": 4.062, "b": 11.565, "c": 4.063}, "sites": [["Sn", "4c", 0, 0.1251, 0.25], ["S", "4c", 0, 0.3476, 0.25]], "relaxed_in": "r²SCAN+rVV10", "starting_structure": "a calculated one from the Materials Project"}, "values": {"energy_to_exchange_two_nearby_atoms_eV": null}, "ground_state": {"method": "r²SCAN+rVV10", "program": "dft", "energy_above_hull_meV_per_atom": 23, "magnetic_order": "none"}, "notes_on_the_results": {"notes": ["Its energy isn't settled. The crystal itself has a lower form, into which the defect lets it relax. With both atoms back on their own sites, the supercell of 60 atoms relaxes to 8 meV per atom under the crystal, or 0.47 eV in all. There Sn has moved furthest, by 0.16 Å, and to within 0.1 Å the space group is Cmc2_1. In a supercell of 60 atoms that repeats every 11.6 Å, the calculation gave 3.20 eV for the exchange of S–Sn (2.89 Å). The swap is set against the supercell relaxed without it, which lies 0.47 eV under the undistorted crystal. A lone swap's energy in this crystal may be very different, so nothing here counts as a value. A learned potential (PET-OMat) gave DFT its first guess.", "The remaining notes are on the crystal's structure and ground state.", "The crystal lies 23 meV per atom above another structure of this formula, a measured one (COD 8104281) in space group Pnma.", "In r²SCAN+rVV10, a gap as narrow as this crystal's is often half the real one, or less."]}, "run_times": {"this_property": ["The learned potential PET-OMat, relaxations of a supercell with an antisite pair (60 atoms, 2 defect positions): 37 s on 16 vCPUs (Intel Xeon).", "r²SCAN+rVV10 relaxation in a fixed cell, 3 runs (60 atoms, 8 k-points): from 49 s (7 steps) to 1.9 min (17 steps) on 16 vCPUs (AMD EPYC), summing to 3.5 min.", "r²SCAN+rVV10 single point, 6 runs (60 atoms): from 46 s (8 k-points, spin-polarised) to 89 s (36 k-points) on 16 vCPUs (AMD EPYC), summing to 6.3 min.", "r²SCAN+rVV10 single point, 2 runs (4 atoms): 5 s (120 k-points) and 11 s (540 k-points) on 4 vCPUs (AMD EPYC).", "Together these used 2.8 vCPU-hours.", "Its runs, timed or not, include those on the perfect crystal."]}}